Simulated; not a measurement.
{"formula": "Fe3Al2Ge", "space_group": "P6_3/mmc", "property": "altermagnetism and spin splitting", "method": {"name": "r²SCAN", "program": "dft", "known_error": "Its classing of a given order agreed with a second analysis for all 137 antiferromagnets in our tests, so it is as sure as the calculated order and structure."}, "notes": ["The remaining notes are on the crystal's structure and ground state.", "r²SCAN puts the magnetic metals Cr, Fe and Co too low in energy beside many of their compounds, so one that has been made can seem unstable, most of all where that element is among its competing phases.", "r²SCAN can give a metal moments that are too large, or that the real one lacks, and can choose the wrong order."], "values": {"is_altermagnet": false, "largest_spin_moment_within_a_sphere_μB": 2.31, "best_other_order_less_best_altermagnet_meV_per_magnetic_atom": -291}, "structure": {"cell": {"a": 4.905, "c": 7.535}, "sites": [["Fe", "6h", 0.1727, 0.3454, 0.25], ["Al", "4f", "1/3", "2/3", 0.5646], ["Ge", "2a", 0, 0, 0]], "relaxed_in": "r²SCAN", "starting_structure": "a calculated one from the Alexandria database"}, "ground_state": {"method": "r²SCAN", "program": "dft", "energy_above_hull_meV_per_atom": 52, "magnetic_order": "antiferromagnetic"}, "notes_on_the_results": {"notes": ["In the calculated order, spins are parallel out to 2.54 Å, and opposed in all of the Fe–Fe pairs at 4.04 Å and in none at 4.25 Å. The real crystal's pattern can be another.", "It isn't an altermagnet, since an inversion takes one spin's atoms to the other's, which makes the two spins' bands the same at every k-point. Of the orders that were searched, the best altermagnet lies 291 meV per Fe higher. That compares the best order of each sort on the structure and k-points of the search's rougher runs, and so leaves out what each gains by relaxing."]}}